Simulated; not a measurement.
{"formula": "KHg2O2I", "space_group": "P6_222", "property": "lattice thermal conductivity", "of": {"temperature_K": 300}, "method": {"name": "the phonons' Boltzmann equation with three-phonon, four-phonon and isotope scattering, and wave-like tunnelling between branches, on forces from r²SCAN+rVV10", "program": "The DFT code, phono3py 4.13 and FourPhonon 1.3, with our own scripts for the force constants", "known_error": "In our test of r²SCAN near 300 K on 7 crystals with such strongly damped phonons, it was typically a factor of 1.4 from the measured value, and mostly too low."}, "notes": ["The crystal is taken as perfectly ordered, and any mixing of its elements on one kind of site, as in a solid solution, would usually lower the conductivity, and greatly if their masses differ widely.", "The conductivity is a mean over directions, for the perfect lattice as it is at 0 K, whether or not that survives to this temperature.", "The force constants were fitted to the forces in 78 randomly displaced supercells, with Born charges found by perturbation theory with r²SCAN.", "The strongest bonds set the cubic forces' share, which says little of a loosely held atom.", "The carriers' medians are weighted by the heat that each mode carries, and that of the free path needn't be the product of the other two. These medians follow whichever modes still carry the heat, so more scattering can raise them.", "The carriers' speed along a direction is only its part that way, and the figures that name no direction are of the mean.", "Branches are counted from the lowest at each wavevector.", "The phonons' mesh has 405 wavevectors, and a listed mode's share of the heat is that of all its equivalent wavevectors together. The modes nearest Γ also stand for the longer waves that the mesh misses, so their shares, and those of the lowest frequencies, depend on the mesh. The four-phonon rates are sampled at random, so the lifetime and share of a mode that is scattered mostly that way can be far off.", "Tunnelling between branches is in the conductivity, and is left out of the shares of the heat and of the medians.", "Wavevectors q are in the reciprocal axes of the conventional cell.", "The values leave out spin–orbit coupling.", "The remaining notes are on the crystal's structure and ground state.", "The gap in r²SCAN+rVV10 is typically 20 to 30% too narrow, by our tests.", "With spin–orbit coupling a gap in r²SCAN+rVV10 is usually too narrow, so it needn't be nearer the real one than the gap without."], "caution": "Some of these results are doubtful; see the notes after them.", "structure": {"cell": {"a": 6.869, "c": 10.719}, "sites": [["K", "3a", 0, 0, 0], ["Hg", "6f", 0.5, 0, 0.1681], ["O", "6j", 0.1624, 0.3248, 0.5], ["I", "3d", 0.5, 0, 0.5]], "relaxed_in": "r²SCAN+rVV10", "starting_structure": "a guess, made by putting other elements into another crystal's structure, and relaxing or resizing it with learned potentials"}, "values": {"conductivity_W_per_m_K": 1.1, "conductivity_by_axis_W_per_m_K": {"a": 1.5, "b": 1.5, "c": 0.47}, "isotopically_pure_conductivity_W_per_m_K": 1.1, "conductivity_in_100_nm_grains_W_per_m_K": 1.1, "conductivity_by_axis_within_one_100_nm_grain_W_per_m_K": {"a": 1.4, "b": 1.4, "c": 0.42}, "frequency_below_which_heat_is_carried_in_100_nm_grains_cm-1": {"50%": 63, "90%": 184}, "percent_of_heat_by_the_lowest_three_branches_in_100_nm_grains": 20, "lattice_thermal_diffusivity_mm2_per_s": 0.75, "isochoric_heat_capacity_MJ_per_m3_K": 1.51, "heat_carriers": {"median_free_path_nm": 6.1, "median_speed_km_per_s": 1.4, "median_lifetime_ps": 3.8, "percent_of_heat_capacity_that_carries_half_the_heat": 3.9}, "heat_carriers_along_the_best_direction": {"median_speed_km_per_s": 1.2, "median_lifetime_ps": 3.8, "percent_of_heat_capacity_that_carries_half_the_heat": 2.4}, "heat_carriers_along_the_worst_direction": {"median_speed_km_per_s": 1.1, "median_lifetime_ps": 5.4, "percent_of_heat_capacity_that_carries_half_the_heat": 0.83}, "frequency_below_which_heat_is_carried_cm-1": {"50%": 48, "90%": 179}, "percent_of_heat_by_frequency_cm-1": {"0 to 50": 50, "50 to 100": 28, "100 to 150": 10, "150 to 200": 3, "200 to 250": 1, "250 to 300": 1, "300 to 350": 0, "350 to 400": 0, "400 to 450": 0, "450 to 500": 2, "over 500": 4}, "percent_of_heat_by_branch": {"1": 10, "2": 10, "3": 3, "4": 5, "5": 4, "6": 6, "7 to 54": 61}, "modes_that_carry_the_most_heat": [{"branch": 1, "at": "q = (1/9, 0, 1/5)", "equivalent_wavevectors": 12, "frequency_cm-1": 10, "speed_km_per_s": 1.3, "lifetime_ps": 35, "percent_of_heat": 2.9}, {"branch": 2, "at": "q = (1/9, 0, 0)", "equivalent_wavevectors": 6, "frequency_cm-1": 9, "speed_km_per_s": 1.4, "lifetime_ps": 48, "percent_of_heat": 2.7}, {"branch": 5, "at": "q = (1/9, 0, 1/5)", "equivalent_wavevectors": 12, "frequency_cm-1": 22, "speed_km_per_s": 2.0, "lifetime_ps": 11, "percent_of_heat": 2.3}, {"branch": 20, "at": "q = (2/9, 1/9, 1/5)", "equivalent_wavevectors": 24, "frequency_cm-1": 67, "speed_km_per_s": 2.4, "lifetime_ps": 4.4, "percent_of_heat": 1.8}, {"branch": 2, "at": "q = (1/9, 0, 1/5)", "equivalent_wavevectors": 12, "frequency_cm-1": 12, "speed_km_per_s": 1.4, "lifetime_ps": 18, "percent_of_heat": 1.7}, {"branch": 6, "at": "q = (1/9, 0, 1/5)", "equivalent_wavevectors": 12, "frequency_cm-1": 25, "speed_km_per_s": 2.2, "lifetime_ps": 9.7, "percent_of_heat": 1.7}, {"branch": 24, "at": "q = (1/3, 1/9, 1/5)", "equivalent_wavevectors": 24, "frequency_cm-1": 86, "speed_km_per_s": 3.0, "lifetime_ps": 2.5, "percent_of_heat": 1.6}, {"branch": 24, "at": "q = (1/3, 1/9, 2/5)", "equivalent_wavevectors": 24, "frequency_cm-1": 85, "speed_km_per_s": 3.0, "lifetime_ps": 2.5, "percent_of_heat": 1.6}], "heat_capacity_weighted_anharmonic_linewidth_percent_of_frequency": 5.0, "cubic_forces_at_classical_thermal_displacements_percent_of_harmonic": 20, "four_phonon_percent_of_heat_carrying_phonons_scattering": 24, "tunnelling_percent_of_conductivity": 25}, "ground_state": {"method": "r²SCAN+rVV10", "program": "dft", "energy_above_hull_meV_per_atom": 0, "magnetic_order": "none"}, "notes_on_the_results": {"notes": ["The conductivity would be 30% higher without four-phonon scattering, and 1% lower in the relaxation-time approximation.", "Our own correction for the longest sound waves, which phono3py's mesh samples poorly, gives 4% of the conductivity.", "The grains' walls are taken to scatter every phonon. The conductivity in grains includes 0.28 W/(m K) of tunnelling, which was calculated again with the walls' scattering added to the modes' widths. The values by axis within one grain include tunnelling.", "Tunnelling isn't calculated again for the mean values without four-phonon scattering and with one isotope of each element, but is held at 0.28 W/(m K).", "By the fitted force constants, the lowest optical mode at Γ is 18 cm⁻¹, moving the atoms mostly perpendicular to c, with 74% of its kinetic energy on Hg and 15% on I; and the lowest mode of the waves that double the cell, at A, is 10 cm⁻¹, moving the atoms mostly perpendicular to c, with 76% of its kinetic energy on Hg and 14% on I. Under 40 cm⁻¹ the fit can be off by tens of cm⁻¹, and can hide a weak instability. A mode can be low because its atoms are heavy, so these shares needn't show which atom is held most loosely.", "At 300 K its phonons are strongly damped. Heat then also shifts their frequencies, which is left out, and can change the value by a third or more.", "A separate calculation of its harmonic spectrum, by frozen waves, found no imaginary mode at its own wavevectors."]}, "run_times": {"this_property": ["Drawing of randomly displaced supercells: 1 s on 4 vCPUs (AMD EPYC).", "r²SCAN+rVV10 single point, 68 runs: from 7 s (72 atoms, 2 k-points) to 50 s (90 atoms, 2 k-points) on 16 vCPUs, summing to 18 min.", "r²SCAN+rVV10 single point, 14 runs: from 10 s (54 atoms, 1 k-point) to 19 s (54 atoms, 2 k-points) on 4 vCPUs, summing to 3.5 min.", "r²SCAN DFPT permittivity and Born charges with their ground state (18 atoms, 48 k-points, further k-points of its own for the field's response): 27 s on 16 vCPUs (Intel Xeon).", "phono3py and FourPhonon, phonon Boltzmann transport with three-phonon scattering and randomly sampled four-phonon processes, after a fit of force constants to given forces (18 atoms, 405 three-phonon q-points): 3.1 min on 16 vCPUs (AMD EPYC).", "Together these used 5.9 vCPU-hours."]}}